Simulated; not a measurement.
{"formula": "Ag6Zn12Al", "space_group": "R-3", "property": "electric field gradients and quadrupole couplings", "method": {"name": "r²SCAN", "program": "dft", "known_error": "In our tests on 74 crystals, 83 quadrupole couplings of various elements lay typically 10% from the measured ones, and within 25% four times in five, though small ones can be far off."}, "notes": ["The gradients are for atoms at rest. Vzz is the tensor's principal value of largest size. A coupling is the size of eQVzz/h, for the isotope's tabulated quadrupole moment Q (Stone, IAEA, INDC(NDS)-0833, 2021). A site's number counts its element's sites in the structure's order."], "caution": "Some of these results are doubtful; see the notes after them.", "structure": {"cell": {"a": 9.501, "c": 11.282}, "sites": [["Ag", "18f", 0.0227, 0.4291, 0.7096], ["Zn", "18f", 0.0469, 0.1817, 0.8061], ["Zn", "18f", 0.0583, 0.8569, 0.4106], ["Al", "3a", 0, 0, 0]], "relaxed_in": "r²SCAN", "starting_structure": "a calculated one from the Alexandria database"}, "values": {"sites": {"Ag": {"Vzz_1e21_V_per_m2": 4.2, "asymmetry": 0.17}, "Zn1": {"Vzz_1e21_V_per_m2": -2.92, "asymmetry": 0.87, "isotope": "67Zn", "quadrupole_coupling_size_MHz": 8.6, "highest_NQR_line_MHz": 2.32}, "Zn2": {"Vzz_1e21_V_per_m2": 4.6, "asymmetry": 0.48, "isotope": "67Zn", "quadrupole_coupling_size_MHz": 13.6, "highest_NQR_line_MHz": 3.91}, "Al": {"Vzz_1e21_V_per_m2": 0.88, "asymmetry": 0.0, "Vzz_axis": "along c", "isotope": "27Al", "quadrupole_coupling_size_MHz": 3.11, "highest_NQR_line_MHz": 0.933}}}, "ground_state": {"method": "r²SCAN", "program": "dft", "energy_above_hull_meV_per_atom": 40, "magnetic_order": "none"}, "notes_on_the_results": {"notes": ["By Löwdin's projections, Al's p orbital along the axis of Vzz holds 1.16 electrons, and the two across it 1.16 each on average. These counts move charge from anions to cations, so they compare only between sites with like neighbours, and to about 0.03 electron. In our tests an imbalance of under 0.2 electron followed the gradient poorly.", "At Ag, Zn1 and Zn2, a coarser mesh of k-points may change the gradient by up to a quarter, or by 0.04 × 10²¹ V/m² where it is small.", "Where the asymmetry is near 1, Vzz's sign and axis say little."]}, "run_times": {"this_property": ["r²SCAN single point with electric field gradients, 2 runs (19 atoms): 30 s (324 k-points) and 46 s (686 k-points) on 16 vCPUs (Intel Xeon).", "r²SCAN single point (19 atoms, 324 k-points): 54 s on 16 vCPUs (Intel Xeon).", "Together these used 35 vCPU-minutes."]}}